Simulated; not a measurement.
{"formula": "V4O5F7", "space_group": "P1", "property": "magnetic ground state among collinear orders", "method": {"name": "r²SCAN+U (U = 1 eV on V)", "program": "dft", "known_error": "On oxides and halides with a U in our tests, it told rightly whether a magnet has a net moment or is an antiferromagnet in 158 of 184, missed measured ordered moments by 0.3 μB on average, and gave an order to 10 of 11 that really have none. Its competing phases and elements may have used any of our builds. Put on one zero, their energies agreed within 0.13 meV per atom in nine of ten, but about one magnetic run in fifty ended in another state."}, "notes": ["The moments are spins alone, and a site's is that within a sphere whose radius is about 0.4 of its atom's shortest bond.", "A label such as V1 counts that element's sites, in the structure's order.", "In our tests on five chlorides and bromides, the gap in r²SCAN with a U was up to 1.5 eV too narrow. We have tested no fluoride, whose gap may be several eV too narrow.", "A U can give moments to a compound with one d electron that really has none, as it does the metal SrVO₃, and VO₂, whose ions really pair."], "caution": "Some of these results are doubtful; see the notes after them.", "structure": {"cell": {"a": 5.074, "b": 5.25, "c": 7.391, "alpha": 92.66, "beta": 89.9, "gamma": 90.77}, "sites": [["V", "1a", 0, 0, 0], ["V", "1a", 0.0219, 0.9692, 0.4971], ["V", "1a", 0.4785, 0.4702, 0.9218], ["V", "1a", 0.5227, 0.4709, 0.4191], ["O", "1a", 0.0878, 0.9631, 0.7088], ["O", "1a", 0.1995, 0.2571, 0.0028], ["O", "1a", 0.4209, 0.4659, 0.7077], ["O", "1a", 0.5906, 0.4742, 0.2068], ["O", "1a", 0.9189, 0.9763, 0.2095], ["F", "1a", 0.1939, 0.6579, 0.4117], ["F", "1a", 0.2904, 0.7705, 0.0051], ["F", "1a", 0.3239, 0.1543, 0.4112], ["F", "1a", 0.6905, 0.7844, 0.5041], ["F", "1a", 0.7003, 0.1644, 0.9136], ["F", "1a", 0.7983, 0.6826, 0.9183], ["F", "1a", 0.8222, 0.2843, 0.504]], "relaxed_in": "r²SCAN+U (U = 1 eV on V)", "starting_structure": "a calculated one from the Materials Project"}, "values": {"magnetic_order": "antiferromagnetic", "kind_of_order_is_decided_in_this_method": false, "net_moment_μB_per_formula_unit": 0.0, "site_moments_μB": {"V1": [0.13, -0.13], "V2": [0.74, -0.74], "V3": [0.68, -0.68], "V4": [0.75, -0.75], "O1": [0.13, -0.13], "O2": [0.09, -0.09], "O3": [0.12, -0.12], "O4": [0.13, -0.13]}, "list_of_orders": [{"order": "the ground state's order (spins opposed in none of the V2–V4 pairs at 3.64 Å, none of the V3–V4 pairs at 3.68 Å, half of the V2–V4 pairs at 3.70 Å, none of the V3–V4 pairs at 3.72 Å, all of the V2–V4 pairs at 3.74 Å and none of the V2–V3 pairs at 4.61 Å)", "energy_meV_per_magnetic_atom": -4.1}, {"order": "spins opposed in none of the V2–V4 pairs at 3.64 Å, none of the V3–V4 pairs at 3.68 Å, half of the V2–V4 pairs at 3.70 Å, all of the V3–V4 pairs at 3.72 Å, all of the V2–V4 pairs at 3.74 Å and all of the V2–V3 pairs at 4.61 Å", "energy_meV_per_magnetic_atom": -3.8}, {"order": "spins opposed in all of the V2–V4 pairs at 3.64 Å, none of the V3–V4 pairs at 3.68 Å, all of the V2–V4 pairs at 3.70 Å, none of the V3–V4 pairs at 3.72 Å, all of the V2–V4 pairs at 3.74 Å and all of the V2–V3 pairs at 4.61 Å", "energy_meV_per_magnetic_atom": -3.8}, {"order": "parallel spins", "energy_meV_per_magnetic_atom": 0}]}, "ground_state": {"method": "r²SCAN+U", "program": "dft", "energy_above_hull_meV_per_atom": 25}, "notes_on_the_results": {"notes": ["By their coarse meshes of k-points, the list's energies can be several meV off.", "Another structure of this formula, one from the Materials Project in space group P1 too but with its atoms arranged differently, lies 20 meV per atom below the crystal.", "The magnetic order is undecided, since the lowest states are too close to rank with confidence. One of them has a net moment of 1.0 μB per formula unit, and the values are for another. Spins are parallel out to 3.68 Å, and opposed in half of the V2–V4 pairs at 3.70 Å and in none of the V3–V4 pairs at 3.72 Å. The spins form alternating (1 −1 0) layers, 3.7 Å apart. The pairs that F bridges at over 140° are V–F–V at 3.64 Å (142°), all parallel; V–F–V at 3.70 Å (144 to 147°), half opposed; and V–F–V at 3.74 Å (148°), all opposed.", "This is the lowest state found from 33 collinear starts. The list's distances and energies, per magnetic atom, are from rougher runs with fewer k-points, on the structure relaxed from parallel spins. With the full k-points, and relaxed only where that promised a gain, this state lies 4.1 meV per magnetic atom below parallel spins. Relaxing this order promised next to no gain, so its structure is the one to which the parallel start relaxed. The list leaves out further states, from −3.7 up. The atoms that count as magnetic here are 3/4 of the V.", "The electrons with a U may settle in several states, and this is the lowest that a search found in this cell."]}}